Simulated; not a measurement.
{"material": "LuAuGe", "space_group": "P6_3mc (186)", "method": "Plane-wave PAW DFT in our DFT code, on a perfect, fully ordered crystal, which may really be disordered, or stable only at another pressure or temperature. The main method, r²SCAN, relaxed it at 0 K within its space group, and searched its primitive cell for a lower electronic or magnetic state. Its Fermi surface is in r²SCAN, PBEsol, LAK (the meta-GGA of Lebeda, Aschebrock and Kümmel), HSE06 and r²SCAN with spin–orbit coupling, all from that structure and any moments, with no further search. Spin–orbit coupling is left out unless it's named. The interpolated bands were cut into sheets at a row of energies, for a thermal mean at 295 K, and Chambers's formula was summed over the electrons' semiclassical orbits on them, without magnetic breakdown. Except in any section on phonons, the scattering isn't calculated. Every state is assumed to have either the same mean free path λ or the same relaxation time, whose size then cancels from the weak-field Hall coefficient.", "definitions": "The Hall tensor R is that of E = (R B) × J, and is negative for electrons. Its mean is a third of its trace. The Hall density is 1/|eR|, from that mean, and counts the carriers only for a single round pocket. ρλ is the resistivity times an equal path, and its mean is that of the mean conductivity. The Hall mobility is the size of the mean R over the mean resistivity, so in an anisotropic metal it mixes directions. It's left out where the anisotropy is extreme, or puts it above the mobility for every choice of axes. The ballistic conductance is per area of the named plane. x lies along a, y in the plane of a and b, and z at right angles to both.", "tests": "Our tests, as shares of a Hall tensor's largest component (or of 0.5e-10 m³/C, if that is more), for assumed scattering: in the main method, finer meshes and sheets moved about 4,000 metals' tensors at 0 K by a median 0.3%, about one in 100 by over 10%, and the worst by 56%. Our own sum over the triangles stands in for the orbits where the usual sheets failed, where ρλ differs over tenfold between directions, or where the tensors at 0 and 295 K lie very far apart. In PBEsol, VASP with BoltzTraP2 repeated 131 cells of up to 8 atoms within a median 2.5% for equal paths and 5% for equal times, though a tenth were over about 20% off, and the worst 73%. The finer settings moved the mean transverse magnetoresistance at 100 T nm by a median 0.3% of itself and up to 20%, where it's over 0.001%. HSE06's k-mesh is twice as coarse as the others', and neither it nor the phonons' meshes were tested.", "lab_check": "Our Hall coefficients missed their lab check, which was fixed beforehand for equal paths. In 15 nonmagnetic compounds at room temperature, two of them silicides and none an aluminide, the main method's differed from the measured ones by a median 59%, with one sign wrong, and 5 of 14 elements' signs were wrong too. For equal times the compounds' differed by 57%, with no sign wrong. With the phonons' own scattering they differed by 39%, with no sign wrong, in the 14 that gave a value. Most of the measurements are of films or were read off figures, and three doubtful ones were left out. Other studies of three of our worst misses, which we looked for only afterwards, differ from those used by up to tenfold and lie nearer to ours, so these figures may overstate our errors up to twofold.", "series": ["Crystals in P6_3mc with 2 Au, 2 Ge and 2 X in the primitive cell: Hall coefficients"], "doubts": ["Some of these results are doubtful; see the notes after them."], "with_the_phonons'_scattering": "Its phonons weren't calculated, so its stability is unchecked too.", "Hall_coefficient_at_295_K_for_assumed_scattering_1e-10_m3_C": {"r²SCAN": {"equal_mean_free_paths": {"field along a": -88.5, "field along c": -10.0, "mean": -62.3}, "equal_relaxation_times": {"field along a": 129.0, "field along c": 148.0, "mean": 135.0}}, "PBEsol": {"equal_mean_free_paths": {"field along a": -65.4, "field along c": -15.3, "mean": -48.7}, "equal_relaxation_times": {"field along a": 55.8, "field along c": 70.1, "mean": 60.6}}, "LAK": {"equal_mean_free_paths": {"field along a": -82.5, "field along c": -1.27, "mean": -55.5}, "equal_relaxation_times": {"field along a": 154.0, "field along c": 170.0, "mean": 159.0}}, "HSE06": {"equal_mean_free_paths": {"field along a": -80.2, "field along c": 12.9, "mean": -49.1}, "equal_relaxation_times": {"field along a": 158.0, "field along c": 182.0, "mean": 166.0}}, "r²SCAN with spin–orbit coupling": {"equal_mean_free_paths": {"field along a": -106.0, "field along c": -11.3, "mean": -74.4}, "equal_relaxation_times": {"field along a": 146.0, "field along c": 176.0, "mean": 156.0}}}, "its_mean_for_equal_paths": {"sign": "All 5 methods with a value have it negative, though they share that assumption.", "range_across_methods_1e-10_m3_C": 25.7, "as_percent_of_their_mean_size": 44.0, "equal_times_give_the_opposite_sign_in": ["r²SCAN", "PBEsol", "LAK", "HSE06", "r²SCAN with spin–orbit coupling"]}, "by_band_in_r²SCAN_for_equal_paths": {"about": "The bands near the Fermi level, upwards in energy, but for those with next to no part. Two that a screw axis sticks together on a face of the zone count as one.", "bands": [{"percent_of_the_conductivity": 41.3, "part_of_the_mean_Hall_coefficient_1e-10_m3_C": 56.6}, {"percent_of_the_conductivity": 58.7, "part_of_the_mean_Hall_coefficient_1e-10_m3_C": -119.0}]}, "magnetoresistance": {"about": "The rise of the resistivity in a field, in % and to no finer than 0.001, for equal paths. It depends only on the field times the path. A mean is over fields and currents along x, y and z. These values have no lab check.", "transverse_mean": {"r²SCAN": {"100 T nm": 2.9, "1000 T nm": 130.0}, "PBEsol": {"100 T nm": 2.6, "1000 T nm": 110.0}, "LAK": {"100 T nm": 2.8, "1000 T nm": 120.0}, "HSE06": {"100 T nm": 2.5, "1000 T nm": 130.0}, "r²SCAN with spin–orbit coupling": {"100 T nm": 3.2, "1000 T nm": 140.0}}, "longitudinal_mean": {"r²SCAN": {"100 T nm": 0.61, "1000 T nm": 13.0}, "PBEsol": {"100 T nm": 0.6, "1000 T nm": 13.0}, "LAK": {"100 T nm": 0.59, "1000 T nm": 13.0}, "HSE06": {"100 T nm": 0.46, "1000 T nm": 10.0}, "r²SCAN with spin–orbit coupling": {"100 T nm": 0.73, "1000 T nm": 14.0}}, "in_r²SCAN_at_100_T_nm": {"field along x": {"current along x": 0.7, "current along y": 2.8, "current along z": 3.1}, "field along y": {"current along x": 2.8, "current along y": 0.79, "current along z": 3.2}, "field along z": {"current along x": 2.8, "current along y": 2.8, "current along z": 0.35}}}, "Fermi_surface": {"r²SCAN": {"rho_lambda_1e-16_ohm_m2": {"along a": 104.0, "along c": 200.0, "mean": 124.0}, "mean_speed_1e5_m_s": 4.45, "ballistic_conductance_1e15_S_m2": {"(0001)": 0.0443, "(10-10)": 0.066, "(11-20)": 0.0681, "(10-11)": 0.0629}}, "PBEsol": {"rho_lambda_1e-16_ohm_m2": {"along a": 72.3, "along c": 130.0, "mean": 84.9}, "mean_speed_1e5_m_s": 4.27, "ballistic_conductance_1e15_S_m2": {"(0001)": 0.0664, "(10-10)": 0.0951, "(11-20)": 0.0984, "(10-11)": 0.0914}}, "LAK": {"rho_lambda_1e-16_ohm_m2": {"along a": 107.0, "along c": 215.0, "mean": 129.0}, "mean_speed_1e5_m_s": 4.65, "ballistic_conductance_1e15_S_m2": {"(0001)": 0.0418, "(10-10)": 0.0636, "(11-20)": 0.0657, "(10-11)": 0.0604}}, "HSE06": {"rho_lambda_1e-16_ohm_m2": {"along a": 113.0, "along c": 238.0, "mean": 137.0}, "mean_speed_1e5_m_s": 5.3, "ballistic_conductance_1e15_S_m2": {"(0001)": 0.0386, "(10-10)": 0.0604, "(11-20)": 0.0625, "(10-11)": 0.0573}}, "r²SCAN with spin–orbit coupling": {"rho_lambda_1e-16_ohm_m2": {"along a": 114.0, "along c": 210.0, "mean": 135.0}, "mean_speed_1e5_m_s": 4.16, "ballistic_conductance_1e15_S_m2": {"(0001)": 0.0417, "(10-10)": 0.0602, "(11-20)": 0.062, "(10-11)": 0.0576}}}, "at_0_K": {"Hall_coefficient_1e-10_m3_C": {"r²SCAN": {"equal_mean_free_paths": {"field along a": -90.8, "field along c": -12.4, "mean": -64.6}, "equal_relaxation_times": {"field along a": 140.0, "field along c": 157.0, "mean": 146.0}}, "PBEsol": {"equal_mean_free_paths": {"field along a": -53.2, "field along c": -12.8, "mean": -39.7}, "equal_relaxation_times": {"field along a": 66.5, "field along c": 74.2, "mean": 69.1}}, "LAK": {"equal_mean_free_paths": {"field along a": -93.6, "field along c": -7.32, "mean": -64.9}, "equal_relaxation_times": {"field along a": 161.0, "field along c": 178.0, "mean": 167.0}}, "HSE06": {"equal_mean_free_paths": {"field along a": -88.8, "field along c": 5.82, "mean": -57.2}, "equal_relaxation_times": {"field along a": 161.0, "field along c": 187.0, "mean": 170.0}}, "r²SCAN with spin–orbit coupling": {"equal_mean_free_paths": {"field along a": -112.0, "field along c": -15.2, "mean": -79.8}, "equal_relaxation_times": {"field along a": 173.0, "field along c": 195.0, "mean": 181.0}}}, "largest_change_of_a_component_with_finer_meshes_and_sheets_in_r²SCAN": {"equal_mean_free_paths": {"1e-10_m3_C": 0.22, "percent_of_the_largest_component": 0.2}, "equal_relaxation_times": {"1e-10_m3_C": 0.21, "percent_of_the_largest_component": 0.1}}}, "copper_calculated_likewise": {"Hall_coefficient_at_295_K_1e-10_m3_C": {"with_the_phonons'_scattering": {"r²SCAN": -0.399, "PBEsol": -0.389, "RPBE": -0.477}, "equal_mean_free_paths": {"r²SCAN": -0.357, "PBEsol": -0.358, "LAK": -0.35, "HSE06": -0.375}, "equal_relaxation_times": {"r²SCAN": -0.452, "PBEsol": -0.453, "LAK": -0.444, "HSE06": -0.472}}, "transverse_magnetoresistance_at_100_T_nm_percent": {"r²SCAN": 0.027, "PBEsol": 0.027, "LAK": 0.027, "HSE06": 0.028}}, "structure_in_r²SCAN": {"conventional_cell": {"lengths_A": [4.3937, 4.3937, 7.1525], "angles_deg": [90.0, 90.0, 120.0]}, "primitive_vectors_A": [[4.3937, 0.0, 0.0], [-2.1968, 3.805, 0.0], [0.0, 0.0, 7.1525]], "fractional_sites": [["Lu", 0.0, 0.0, 0.0002], ["Lu", 0.0, 0.0, 0.5002], ["Au", 0.3333, 0.6667, 0.2016], ["Au", 0.6667, 0.3333, 0.7016], ["Ge", 0.3333, 0.6667, 0.7954], ["Ge", 0.6667, 0.3333, 0.2954]]}, "notes_on_the_results": {"doubts": ["The mean Hall coefficient's sign depends on the scattering: r²SCAN's for equal paths is the opposite of that for equal times, and so may be wrong."]}, "run_times": ["r²SCAN relaxation of the crystal, with a search for lower electronic states, in our DFT code (6 atoms): 125 s on 32 vCPUs (Intel Xeon).", "r²SCAN Fermi sheets at 295 K, with their orbits in a magnetic field, in our DFT code (6 atoms): 46 s on 16 vCPUs (Intel Xeon).", "r²SCAN Fermi sheets at 0 K, with their orbits in a magnetic field, in our DFT code, 2 runs (6 atoms): 27 to 82 s each on 16 vCPUs (Intel Xeon).", "PBEsol Fermi sheets at 295 K, with their orbits in a magnetic field, in our DFT code (6 atoms): 23 s on 16 vCPUs (AMD EPYC).", "PBEsol Fermi sheets at 0 K, with their orbits in a magnetic field, in our DFT code (6 atoms): 10 s on 16 vCPUs (AMD EPYC).", "LAK Fermi sheets at 295 K, with their orbits in a magnetic field, in our DFT code (6 atoms): 44 s on 16 vCPUs (AMD EPYC 9755).", "LAK Fermi sheets at 0 K, with their orbits in a magnetic field, in our DFT code (6 atoms): 17 s on 16 vCPUs (AMD EPYC).", "HSE06 Fermi sheets at 295 K, with their orbits in a magnetic field, in our DFT code (6 atoms): 113 s on 16 vCPUs (Intel Xeon).", "HSE06 Fermi sheets at 0 K, with their orbits in a magnetic field, in our DFT code (6 atoms): 49 s on 16 vCPUs (AMD EPYC).", "r²SCAN with spin–orbit coupling Fermi sheets at 295 K, with their orbits in a magnetic field, in our DFT code (6 atoms): 302 s on 16 vCPUs (Intel Xeon).", "r²SCAN with spin–orbit coupling Fermi sheets at 0 K, with their orbits in a magnetic field, in our DFT code (6 atoms): 160 s on 16 vCPUs (Intel Xeon)."]}